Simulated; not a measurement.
{"title": "Selective deposition: Ru(PhEt)(Et-chd) [(1-ethyl-1,4-cyclohexadiene)(ethylbenzene)ruthenium] on a layer of the inhibitor hexyne [3-hexyne] on bare Ru(0001)", "layer": {"each_molecule_binds_by": "hexyne → C₆H₉* + ½ H₂", "molecules_in_the_full_cell": 5, "molecules_per_nm2": 3.2, "note": "The layer is taken as given here, whether or not it would form and last at a process's temperature."}, "notation": "A star marks what is bound to the surface, and an inhibitor's group is written as its formula in square brackets.", "series": [{"series": "Selective deposition: Ru(PhEt)(Et-chd) [(1-ethyl-1,4-cyclohexadiene)(ethylbenzene)ruthenium] on a layer of hexyne [3-hexyne] on each surface", "what_changes": "the surface"}, {"series": "Selective deposition: each precursor on a layer of hexyne [3-hexyne] on bare Ru(0001)", "what_changes": "the precursor"}, {"series": "Selective deposition: Ru(PhEt)(Et-chd) [(1-ethyl-1,4-cyclohexadiene)(ethylbenzene)ruthenium] on a layer of each inhibitor on bare Ru(0001)", "what_changes": "the inhibitor"}], "method": {"slab": "The slab was cut from the bulk crystal, with 4 atomic layers. The lowest 2 are held at the bulk's places. Its pattern was then repeated in a wider cell. Learned potentials proposed the layer's packing. For this record DFT relaxed all but the 50 held atoms of the slab's 175 (Ru₁₀₀C₃₀H₄₅), in a periodic cell of 13.49 by 13.49 Å at 120° (1.57 nm²) that is 30 Å high. Those atoms and that height are the full layer's.", "dft": "Plane-wave PAW DFT, with a cutoff of 510 eV (around which the plane waves fade out), a 2×2 mesh of k-points shifted from Γ by 0.5 and 0.5 of a step, Gaussian smearing of 0.2 eV and a dipole correction. Each gas is one molecule in a box, at the same cutoff. Structures were converged on r²SCAN+rVV10's own forces, to 0.05 eV/Å, or at worst 0.1, unless a doubt says otherwise, by our optimiser, in which a learned potential only chooses the next point. Each energy is then a single point with a search for lower electronic states, magnetic ones included. The values in optB88-vdW and rev-vdW-DF2 are such single points on r²SCAN+rVV10's structures, and not those methods' own minima or saddles.", "search": "The structures were proposed by the potential PET-MAD (PET-MAD-S 1.6, learned from r²SCAN without spin), with D3(BJ) added. For binding, the whole precursor was dropped on the layer from up to 26 starts, and the lowest were briefly annealed with the layer. A reaction's own start counts as bound too, unless the potential's way in to it has a hump that would hinder it. A lower start behind such a hump is noted, or listed as a reaction if it binds by over 1.8 eV. Each search's energies count from the lowest, in DFT, of a few forms of the layer alone, among them any lower one that it had itself made. These reactions were searched, unless a note says otherwise: the sort that is fastest on the clean face and up to two others, at the roomiest places that the layer leaves, and the likeliest of a few sorts of attack on the inhibitor. For each, the precursor was lowered into the layer from up to 26 starts, held with its bonds half made, and annealed. The lowest structures were climbed to saddles, or scanned along those bonds. Where the top was low, the precursor was also drawn back out by stages, to look for a higher point on its way in. DFT then converged the best path's top and its products, but didn't follow the path between them. A saddle has a negative curvature in DFT along the reacting bonds, and may have soft unstable motions besides. Where none was reached, the top is a structure that springs held, without the springs' energy, which can lie above or below the true saddle. Where the way in has a top too, the values are for the one whose free energy at 500 K is estimated to be higher, and each rate takes whichever is higher by its own method and temperature. A second learned potential also annealed some of the best structures, and its structure is used where DFT found that clearly lower. A lower pose or path, or another reaction altogether, may exist.", "states": "All of these are r²SCAN+rVV10's, unless a key names another method. An atom's number is its place in the cell, and a bonded neighbour is any atom within about 1.3 times the sum of the covalent radii, which at a saddle can be a mere contact. Energies count from the surface before the step, with any arriving gas far away. Atoms' moments are Hirshfeld's. The dipole is the whole cell's, and is positive where its positive end is on top. The room above a site is the mean distance to the inhibitors' nearest heavy atom from points 1.5, 3 and 4.5 Å above it, each counted up to 6 Å.", "rates": "Rates are by transition-state theory, from each named method's energies on r²SCAN+rVV10's structures, with a value for each temperature. The spread is the range of the methods' logarithms. rev-vdW-DF2 and optB88-vdW are close kin, so their agreement shows little. Gases are ideal, with their translation, rigid rotation, symmetry number and spin. Estimated vibrations come from a rule of ours, which turns a gas's rigid motions into soft vibrations and is fitted to calculated ones, so their prefactors are only typical ones. On 919 calculated states, most of them outside that fit, it misses the free energy's thermal part by 12% on average (about 13-fold in a rate at 280 °C), and by far more with bulky ligands, so it's shifted to match a like calculated state where there is one. For a bulky precursor that is bonded or reacting on an insulator's layer, that shift instead comes from fits of ours to how tightly its structure is held, made on about 4,000 calculated states. With each face left out in turn, they miss those states' thermal part by 5% on average (about threefold in a rate at 250 °C). They're less sure in the most crowded states, and at a top that is no saddle. On a conductor's layer the same fits are used, and are less sure, since they were made on insulators. They're corrected there by half of their mean miss on the clean face, for that precursor or else for others. Every site is taken to cover 0.2 nm², to match the calculated one, to ignore its neighbours and to trap each molecule that strikes it while it's empty. Desorption follows from that by detailed balance. “At once” marks a constant over kT/h, about 10¹³ s⁻¹, where this theory fails and no spread is given. A reaction's rate is how fast an unreacted site is converted for good, if that were its only reaction. A product can fall back until its by-product leaves, or until a further step uses it up, which is assumed to take a second. Only the time that a site spends unreacted is counted, so a rate can exceed that step's. The rate includes the wait for a molecule, so it can't exceed the collisions, and methods that all reach that limit may still differ on the barrier. Tunnelling, other conformers and a weakly bound molecule's free gliding are left out, so the spread isn't the whole error. These are single steps on an ideal face, and not rates of growth."}, "known_errors": ["This method's transition states missed our check against measurements: r²SCAN+rVV10 put 18 of 19, mostly of small molecules on silicon and metals, lower against the gas than experiments do, and was off by 0.38 eV on average (76% of their mean size, or 3.7 decades in a rate at 250 °C), and rev-vdW-DF2 by 0.30 eV (59%). A second check judged r²SCAN+rVV10's mean errors by pass marks that we fixed beforehand. Its measurements are mostly of small molecules, and its desorptions mostly of weakly bound ones, near 200 K. The 55 free-energy barriers to desorption from metals were 22% off, mostly too high, which passes, but is no better than guessing one value for all (rev-vdW-DF2 was 30% off, mostly too low, and misses). Without Au and Ag r²SCAN+rVV10's error is 32%, which would miss. The 31 on bare oxides and graphite were 18% off, which passes (rev-vdW-DF2 was 29% off, and misses). The 20 prefactors of desorption were 1.5 decades off, mostly too high, which only just passes, but is no better than guessing one value for all. The 16 free-energy barriers to a first reaction on metals were 26% off, mostly too low, which misses (rev-vdW-DF2 was 26% off, mostly too low, and misses). The 14 free-energy barriers to a layer's decomposition on metals were 51% off, mostly too high, which misses, and is no better than guessing one value for all (rev-vdW-DF2 was 50% off, and misses). The worst was four times too high, in a perfect layer that left its fragments no free site, and 3 more layers gave no value. The 10 chances that a precursor reacts at a collision were 4.2 decades off, too high in 8, which misses, and is no better than guessing one value for all (rev-vdW-DF2 was 4.0 decades off, too high in 8, and misses). About half of those references are our estimates from the dose that saturates a face, whereas the calculation is for its best site. The 12 chances that H₂ or CH₄ reacts at a collision with a metal were 1.6 decades off, too high in 12, which passes (rev-vdW-DF2 was 1.0 decades off, too high in 10, and passes). The 43 full layers' densities were 27% off, which misses. On metals the outcome was right for 42 of 43 molecules that react on heating, and 18 of 27 that leave whole, which misses. Another 5 of its slowest cases hadn't ended. No rate was checked for a precursor of Mo, Ru or Hf, on a native oxide, or for any precursor on a layer.", "The layer is one packing in a small periodic cell, on an ideal slab, and a missing molecule repeats in every cell. A real layer has a range of gaps, and boundaries and dirt, and can spread aside to make room. A co-reactant can also change it, as by hydrolysing a silane's remaining ligands. So these numbers don't say whether a real film grows. No barrier in a layer has been checked against a measurement.", "Forty cases on layers were searched again, from another seed and with twice the effort. In r²SCAN+rVV10, 76 bound states moved by 0.06 eV on average (5% of the binding), and three were lower by 0.2 to 0.9 eV. 126 reactions' tops moved by 0.15 eV (13% of their mean distance from the gas's level): 12 were lower by 0.2 to 1.3 eV, and 14 higher by 0.2 to 1.0. So the fastest rate at 250 °C moved over a hundredfold on 17 of 75 faces. Both searches share their potentials and their rules for sites, and can miss the same path.", "Outside the rates, energies are electronic ones, extrapolated to no smearing, with no zero-point, thermal or entropy terms and no spin–orbit coupling. They hold for this slab and coverage, and the slab's size wasn't varied for this case.", "These are calculated steps on ideal slabs, and no forecast of whether or where a film grows, even where the methods agree. A rule that we built on such steps called 22 of 50 published cases of selective deposition rightly (44%), where always saying “no selectivity” gets 25."], "on_the_full_layer": {"the_layer_alone": {"room_above_the_roomiest_site_Å": 2.4, "work_function_eV": 3.4, "dipole_e_Å": 1.52}, "binding": {"value": {"quantity": "adsorption energy of the whole precursor, which is negative where it binds", "eV": {"r²SCAN+rVV10": -0.8, "optB88-vdW": -0.96, "rev-vdW-DF2": -0.67}, "agreement": "The slab's 3 methods with dispersion agree on the sign, and span 0.29 eV, or 36% of r²SCAN+rVV10's value."}, "held_by": "no bond or hydrogen bond, going by distances", "shortest_distances_Å": {"its H to an inhibitor's H": 2.05}, "height_of_its_Ru_above_the_undisturbed_layer's_highest_heavy_atom_Å": 2.9, "bader_charge_of_the_bound_molecule_e": 0.01}, "reactions": [{"sort": "scission of its Ru–Et-chd bond", "equation": "Ru(PhEt)(Et-chd) → Ru(PhEt)* + Et-chd*"}], "not_searched": ["No attack on the inhibitor was searched, since none of the usual sorts suits it and this precursor."], "rates": {"celsius": [150, 250, 350], "gas_pressure_Pa": 10, "log10_collisions_with_a_site_per_second": [4.2, 4.1, 4.1], "the_whole_molecule": {"vibrations": "estimated", "entropy_of_adsorption_J_per_mol_K_at_250_C_and_1_bar": -214, "desorption": {"log10_prefactor_per_second_at_250_C": 19.1, "arrhenius_activation_energy_eV_at_250_C": {"r²SCAN+rVV10": 0.68, "optB88-vdW": 0.85}, "log10_rate_constant_per_second": {"r²SCAN+rVV10": [10.9, 12.5, "at once"], "rev-vdW-DF2": [12.4, "at once", "at once"], "optB88-vdW": [8.9, 10.9, 12.2], "spread": [3.5, null, null]}}, "log10_share_of_sites_taken_if_it_did_not_react": {"r²SCAN+rVV10": [-6.8, -8.4, -9.5], "rev-vdW-DF2": [-8.3, -9.6, -10.5], "optB88-vdW": [-4.8, -6.8, -8.1], "spread": [3.5, 2.8, 2.4]}}, "reactions": [{"equation": "Ru(PhEt)(Et-chd) → Ru(PhEt)* + Et-chd*"}]}}, "on_the_layer_with_one_molecule_missing": {"the_layer_alone": {"room_above_the_roomiest_site_Å": 2.9, "work_function_eV": 3.57, "dipole_e_Å": 1.39}, "binding": {"value": {"quantity": "adsorption energy of the whole precursor, which is negative where it binds", "eV": {"r²SCAN+rVV10": -0.69, "optB88-vdW": -0.86, "rev-vdW-DF2": -0.58}, "agreement": "The slab's 3 methods with dispersion agree on the sign, and span 0.28 eV, or 41% of r²SCAN+rVV10's value."}, "held_by": "no bond or hydrogen bond, going by distances", "shortest_distances_Å": {"its H to an inhibitor's H": 2.1}, "height_of_its_Ru_above_the_undisturbed_layer's_highest_heavy_atom_Å": 3.0, "bader_charge_of_the_bound_molecule_e": 0.0}, "reactions": [{"sort": "scission of its Ru–Et-chd bond", "equation": "Ru(PhEt)(Et-chd) → Ru(PhEt)* + Et-chd*"}], "not_searched": ["No attack on the inhibitor was searched, since none of the usual sorts suits it and this precursor."], "rates": {"celsius": [150, 250, 350], "gas_pressure_Pa": 10, "log10_collisions_with_a_site_per_second": [4.2, 4.1, 4.1], "the_whole_molecule": {"vibrations": "estimated", "entropy_of_adsorption_J_per_mol_K_at_250_C_and_1_bar": -214, "desorption": {"log10_rate_constant_per_second": {"r²SCAN+rVV10": [12.2, "at once", "at once"], "rev-vdW-DF2": ["at once", "at once", "at once"], "optB88-vdW": [10.2, 11.9, 13.1]}}, "log10_share_of_sites_taken_if_it_did_not_react": {"r²SCAN+rVV10": [-8.0, -9.4, -10.3], "rev-vdW-DF2": [-9.4, -10.5, -11.2], "optB88-vdW": [-6.0, -7.8, -9.0], "spread": [3.4, 2.7, 2.2]}}, "reactions": [{"equation": "Ru(PhEt)(Et-chd) → Ru(PhEt)* + Et-chd*"}]}}, "run_times": ["annealing of the layer with the learned potential PET-MAD and D3(BJ), 2 runs (160 to 175 atoms): 296 to 1,172 s each on 16 vCPUs (AMD EPYC, Intel Xeon).", "search for the precursor's poses on the layer with the learned potential PET-MAD and D3(BJ), 2 runs (199 to 214 atoms): 1,377 to 1,452 s each on 16 vCPUs (AMD EPYC).", "search for the precursor's reaction in the layer with the learned potential PET-MAD and D3(BJ), 2 runs (199 to 214 atoms): 2,177 to 2,178 s each on 16 vCPUs (AMD EPYC).", "r²SCAN+rVV10 relaxation of a molecule in the DFT code, with the learned potential PET-MAD choosing the steps (39 atoms): 51 s on 16 vCPUs (AMD EPYC).", "r²SCAN+rVV10 single point of a molecule in the DFT code, with a search for lower electronic states (39 atoms): 48 s on 16 vCPUs (AMD EPYC).", "r²SCAN+rVV10 relaxation, with the learned potential PET-MAD choosing the steps, 8 runs (160 to 214 atoms): 67 to 1,183 s each on 16 vCPUs (AMD EPYC, Intel Xeon).", "anneals by molecular dynamics, and relaxations with a learned potential, and not DFT, 2 runs (199 to 214 atoms): 91 to 189 s each on one shared H100.", "r²SCAN+rVV10 single point, with a search for lower electronic states, 6 runs (160 to 214 atoms): 1,864 to 5,033 s each on 16 vCPUs (AMD EPYC, Intel Xeon).", "r²SCAN+rVV10 held relaxation, with the learned potential PET-MAD choosing the steps, 2 runs (199 to 214 atoms): 829 to 1,232 s each on 16 vCPUs (Intel Xeon).", "rev-vdW-DF2 single point, with a search for lower electronic states, 5 runs (160 to 214 atoms): 817 to 1,120 s each on 16 vCPUs (AMD EPYC, Intel Xeon).", "optB88-vdW single point, with a search for lower electronic states, 4 runs (160 to 214 atoms): 784 to 1,034 s each on 16 vCPUs (AMD EPYC, Intel Xeon).", "rev-vdW-DF2 single point of a molecule in the DFT code, with a search for lower electronic states (39 atoms): 24 s on 16 vCPUs (AMD EPYC).", "optB88-vdW single point of a molecule in the DFT code, with a search for lower electronic states (39 atoms): 28 s on 16 vCPUs (AMD EPYC).", "rev-vdW-DF2 single point, with a search for lower electronic states (214 atoms): 1,052 s on 32 vCPUs (Intel Xeon).", "optB88-vdW single point, with a search for lower electronic states, 2 runs (199 to 214 atoms): 949 to 1,359 s each on 32 vCPUs (Intel Xeon).", "a run of the DFT code that needed more memory (199 atoms): 1,014 s on 16 vCPUs (AMD EPYC)."]}